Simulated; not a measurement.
{"formula": "LiNpSeS", "space_group": "R3m", "property": "magnetic ground state among collinear orders", "method": {"name": "r²SCAN", "program": "dft", "known_error": "On compounds of Ce, Yb and the actinides in our tests, it told rightly whether a magnet has a net moment or is an antiferromagnet in 29 of 41, and gave moments to 30 of 43 that have no magnetic order."}, "notes": ["The moments are spins alone, and a site's is that within a sphere whose radius is about 0.4 of its atom's shortest bond.", "A partly filled 5f shell has several states in r²SCAN, and a calculation can end in one that is up to 0.1 eV per atom above the lowest, with another gap and another ranking of the magnetic orders.", "The moments on neptunium are the spins alone, without the orbital moment, which opposes the spin and is usually as large or larger. The real moments on neptunium, and their order, may be quite different, or they may vanish.", "r²SCAN puts the filled 5f levels of neptunium too high and the empty ones too low, so the real gap may be much wider than r²SCAN's."], "caution": "Some of these results are doubtful; see the notes after them.", "values": {"magnetic_order": "ferromagnetic", "kind_of_order_is_decided_in_this_method": true, "net_moment_μB_per_formula_unit": 4.0, "magnetisation_T": 0.5, "site_moments_μB": {"Np": 3.67, "Se": -0.04, "S": -0.03}, "list_of_orders_from_another_structure_or_filling": [{"order": "parallel spins", "energy_meV_per_magnetic_atom": 0}, {"order": "spins opposed in 2/3 of the Np–Np pairs at 4.11 Å, all at 6.77 Å and half at 6.79 Å", "energy_meV_per_magnetic_atom": 6.7}, {"order": "spins opposed in 2/3 of the Np–Np pairs at 4.11 Å, none at 6.77 Å and half at 6.79 Å", "energy_meV_per_magnetic_atom": 10.5}, {"order": "spins opposed in 2/3 of the Np–Np pairs at 4.11 Å, all at 6.77 Å and none at 6.79 Å", "energy_meV_per_magnetic_atom": 11.6}]}, "structure": {"cell": {"a": 4.111, "c": 19.055}, "sites": [["Li", "3a", 0, 0, 0], ["Np", "3a", 0, 0, 0.497], ["Se", "3a", 0, 0, 0.2554], ["S", "3a", 0, 0, 0.7516]], "relaxed_in": "r²SCAN", "starting_structure": "a calculated one from the Alexandria database"}, "ground_state": {"method": "r²SCAN", "program": "dft", "energy_above_hull_meV_per_atom": 32}, "notes_on_the_results": {"notes": ["By their coarse meshes of k-points, the list's energies can be several meV off.", "The runs in the list of orders had another structure, spin state or filling of the orbitals than the ground state, so their energies don't measure the coupling of its spins.", "This is the lowest state found from 17 collinear starts. The list's distances and energies, per Np, are from rougher runs with fewer k-points, on one structure close to the final one. With the two compared states relaxed and with the full k-points, the best other state (spins opposed in 2/3 of the pairs at 4.11 Å, all at 6.77 Å and none at 6.79 Å) lies 4.4 meV per Np higher. The list leaves out further states, from +12.0 up.", "Parallel spins gain 375 meV per Np on leaving the crystal's symmetry, under which the electrons share a degenerate level's orbitals equally. That comes from filling some of those orbitals rather than others, together with the distortion, and mostly from the filling if the atoms hardly move.", "Spin–orbit coupling, which the search of orders leaves out, splits an f shell's levels by itself, so the real crystal may gain nothing by distorting.", "A distortion to a lower symmetry strains the crystal by up to 0.3% and shifts atoms by up to 0.01 Å, which is averaged out in the structure that is given.", "Its bands and formation energy have no values with spin–orbit coupling, since the further runs for that didn't find the crystal's gap again, even without the coupling.", "The sizes of their spin moments in μB with the coupling, and in brackets without it, are: Np 3.52 (3.65), net 3.88 (4.00) per formula unit."]}}